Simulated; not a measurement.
{"formula": "Ba2CrSnO6", "space_group": "I4/mmm", "property": "refractive index and optical absorption", "method": {"name": "r²SCAN+U by independent particles, moved to HSE06's gap, without excitons, local fields, phonons or spin–orbit coupling", "program": "dft", "known_error": "We have no test on magnets, and in our tests on 54 other crystals with direct gaps over 1.2 eV, it missed the refractive index measured below the gap by 3% on average."}, "notes": ["The onsets share the error of HSE06's gap. In our tests on 44 magnetic insulators of 3d metals, HSE06 missed the measured gap, mostly an edge of absorption, by 0.7 eV on average, and was usually too wide.", "The remaining notes are on the crystal's structure and ground state.", "r²SCAN+U can choose the wrong magnetic order, or give one to a crystal that really has none.", "With a U, an order of the d orbitals can distort a crystal far more than it really does."], "caution": "Some of these results are doubtful; see the notes after them.", "structure": {"cell": {"a": 5.667, "c": 8.144}, "sites": [["Ba", "4d", 0, 0.5, 0.25], ["Cr", "2a", 0, 0, 0], ["Sn", "2b", 0, 0, 0.5], ["O", "4e", 0, 0, 0.2486], ["O", "8h", 0.2392, 0.2392, 0]], "relaxed_in": "r²SCAN+U (U = 1 eV on Cr)", "starting_structure": "a calculated one from the Alexandria database"}, "values": {"refractive_index_at_long_wavelengths": 2.2, "electronic_permittivity": 4.83, "refractive_index_at_589_nm": 2.32, "refractive_index_at_589_nm_by_polarisation": {"across c": 2.39, "along c": 2.16}, "abbe_number": null, "onset_of_direct_absorption_at_1_per_μm_eV": 2.66, "onset_above_band_gap_eV": 0.52, "onset_of_direct_absorption_at_10_per_μm_eV": 2.98, "direct_absorption_at_589_nm_per_μm": 0, "efficiency_of_an_ideal_solar_cell_0.5_μm_thick_by_direct_absorption_percent": 9.7}, "ground_state": {"method": "r²SCAN+U", "program": "dft", "energy_above_hull_meV_per_atom": 78, "magnetic_order": "antiferromagnetic"}, "notes_on_the_results": {"notes": ["Every transition is moved up by 1.56 eV, which makes the least direct gap 2.19 eV, as in HSE06. The band gap in HSE06 is 2.15 eV, and without phonons nothing is absorbed between the two.", "The transition across r²SCAN+U's least direct gap is forbidden or nearly so: its Kane energy 2|p|²/m is under 0.01 eV. No transition at that point up to 3.0 eV higher has a mean Kane energy of 1 eV.", "Direct absorption that is under 1 per μm, but can still matter in a thick piece, begins at the least direct gap of 2.19 eV.", "Some polarisation reaches 1 per μm at 2.45 eV, and at 3.53 eV all of them do, a spread of 1.09 eV. By axis, it is first reached at 2.65 eV across c and 3.53 eV along c. In between, the strongest absorption falls back to 0.82 per μm, at 2.53 eV.", "Up to 9 eV, the mean ε₂, smoothed by 0.1 eV, has peaks of 1.7 at 3.1 eV, 2.4 at 3.7 eV, 4.5 at 5.3 eV and 4.1 at 6.7 eV.", "The mean index rises by 0.1390 from 656 to 486 nm, for an Abbe number of 9.5, which doesn't count, since the crystal absorbs at or near those wavelengths.", "Sunlight (AM1.5G) offers 11.6 mA/cm² above the band gap of 2.15 eV, of which a film 500 nm thick on a mirror, with no reflection at its front, absorbs 5.8. With only the radiative loss of a perfect absorber with that gap, a film's efficiency would be 9.7%. That is as uncertain as the absorption near the edge.", "The shift exceeds the gap that it corrects, so the strength of the absorption near the edge is uncertain. Where that absorption is strong, the index is uncertain too, even at long wavelengths. In a magnet one shift for all transitions is crude, and those within an ion's own shell, which colour many such crystals, are missing.", "The order of its spins splits polarisations that the given structure makes alike, so the spread of the onsets is unsure, and the birefringence may owe something to that order.", "The remaining notes are on the crystal's structure and ground state.", "The crystal's structure is within 0.1 Å of space group Fm-3m.", "The crystal's relaxation began in space group Fm-3m with 10 atoms in the primitive cell, and didn't keep that symmetry.", "In our tests on oxides of tetravalent or pentavalent Cr, so narrow a gap in r²SCAN with a U was typically a quarter of HSE06's. So it may be several times too narrow, though the only one that we could set against measurement was too wide."]}, "run_times": {"this_property": ["HSE06 single point with band energies (40 atoms, 16 k-points, bands at 5 k-points, spin-polarised): 75 s on 32 vCPUs (AMD EPYC).", "r²SCAN+U single point with independent-particle optics (40 atoms, 128 k-points, 343 bands, k·p interpolation between the k-points, spin-polarised): 6.3 min on 16 vCPUs (AMD EPYC).", "r²SCAN+U single point with independent-particle optics (40 atoms, 128 k-points, 1 k-point for the optics, 111 empty bands, spin-polarised): 5.8 min on 16 vCPUs (AMD EPYC).", "Together these used 3.9 vCPU-hours."]}}